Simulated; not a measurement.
{"material": "amorphous Al₂SiO₅", "defect": "H in place of O", "method": "These results are calculated by density functional theory, in the hybrid HSE06 unless a key names another functional. The film is modelled by 6 periodic cells, with no surface, which were chosen from 8 for a low energy, a wide gap and few dangling bonds. First the learned potential PET-MAD-S 1.6 quenched them from the melt at about 70 K/ps, with springs to keep hot anions from pairing. r²SCAN then aged each by keeping whichever of over 100 local disturbances lowered it, and r²SCAN+rVV10 relaxed it to zero stress. Plain r²SCAN then relaxed its atoms once more. Each site is a random O atom of a cell. The film only relaxes about the defect, and isn't melted or annealed with it, so an impurity that was there during growth may be bonded otherwise. Our plane-wave PAW DFT code relaxed each charge at fixed volume and spin, first in r²SCAN (500 eV) from distorted starts and from the neighbouring charges' structures, and then in HSE06 (450 eV) from the best of those, at the k-point (¼, ¼, ¼), with Γ too for the band edges. Spin–orbit coupling and zero-point motion are left out. Charged cells have Kumagai and Oba's correction, and vertical levels that of Gake et al., both in our own code, with the film's dielectric constants from perturbation theory in r²SCAN, at Γ in one to three of its cells.", "known_error": "In our tests, mostly on vacancies, H and main-group guests in oxides and nitrides, a site's thermodynamic level in HSE06 moved by 0.05 eV in VASP at the same structures (root mean square), by 0.2 in a cell four times as large, and by 0.2 with 60% more starts, which moved a mean of six sites by 0.1. Most hardly moved, and a few by 1 eV or more. Those starts moved HSE06's vertical levels by 0.4 eV, and formation energies in both HSE06 and r²SCAN by 0.2, apart from two sites in Si₃N₄. Where we compared them, HSE06's gaps of such cells lay from about 1.5 eV under measured ones (SiO₂ and AlN) to about 1 over (Nb₂O₅), so whether a level near an edge is in a real film's gap isn't settled.", "check_against_measurements": "In HSE06, eleven vertical levels in amorphous oxides were 0.9 eV from measured absorption, photoemission and detrapping energies (root mean square), which misses our bar of 0.6, though an absorption also has the attraction that these leave out. The error in a change was 1.2 eV, against 2.1 for predicting none. HSE06's thermodynamic levels in two silicate glasses failed against redox potentials in melts: under 80% of pairs were in order, and changes were worse than predicting none. A melt compensates each charge and these cells don't, and the errors follow the defect's charge, by about 1 eV for each unit.", "warnings": ["Some of these results are doubtful; see the notes after them."], "definitions": "A level is the Fermi level at which two relaxed charges are equal in energy, whatever barrier lies between them. A vertical level keeps the atoms of its first charge, and has no attraction between electron and hole. Each method's edges are its own highest filled and lowest empty levels of the same cell with nothing added. They can be tail states, and they and the film's own traps can lie on the miscoordinated atoms that a fast quench leaves. U is the level at which a charge gains an electron less that at which it loses one. It is given only at sites where every carrier is on or beside the defect, so its mean needn't be the difference of the mean levels. A carrier counts as spread if under about half of it lies in a sphere of 15 atoms' volume. So small a cell can't hold a shallow, hydrogen-like state. A state with no unpaired electron is spin-restricted. Each method has its own state of each charge, which is the lowest that it found, except that one with a spread carrier has to be 0.7 eV lower to count, and one with a carrier trapped elsewhere 0.5 eV. Charges that weren't tried can be lower, as the film itself can trap further carriers. A bond is any contact within 0.45 Å of the covalent radii's sum that no third atom bridges at over 80°. Formation energies have the Fermi level at the method's own valence edge, and exchange atoms with H₂ molecules and O₂ molecules. They leave out what the glass itself gained, where undoing the defect shows a gain. An atom's spin or share is that in its Voronoi cell.", "charges_tried": ["+1", "0", "−1"], "site": "3 of 6", "place_angstrom": [7.25, 7.9, 3.64], "bonds_of_the_O_that_was_there_in_r2scan": "Si at 1.67, Al at 1.83, Al at 1.84 Å", "the_host_cells_atoms_by_number_of_bonds_in_r2scan": {"Al": {"4": 16, "5": 12}, "O": {"2": 29, "3": 41}, "Si": {"4": 13, "5": 1}}, "structure_before_relaxing_made_from_the_r2scan_host": {"lattice_angstrom": [[10.836, -0.052, -0.068], [-0.042, 11.033, 0.379], [-0.039, 0.373, 11.604]], "positions_angstrom": {"Al1": [4.49, 10.91, 2.69], "Al2": [7.6, 1.71, 7.31], "Al3": [3.92, 1.87, 10.89], "Al4": [9.33, 0.58, 4.63], "Al5": [1.07, 10.72, 7.01], "Al6": [8.08, 1.33, 10.91], "Al7": [3.64, 9.95, 5.71], "Al8": [3.08, 2.95, 3.03], "Al9": [7.51, 7.66, 7.08], "Al10": [2.18, 7.51, 7.16], "Al11": [1.83, 11.22, 3.83], "Al12": [6.96, 8.62, 1.97], "Al13": [2.19, 4.21, 10.55], "Al14": [5.76, 9.87, 7.3], "Al15": [10.49, 7.97, 8.12], "Al16": [3.35, 7.99, 3.95], "Al17": [9.15, 9.67, 6.65], "Al18": [6.52, 4.99, 7.15], "Al19": [3.69, 4.76, 7.68], "Al20": [0.63, 6.58, 3.05], "Al21": [6.01, 3.89, 3.07], "Al22": [1.27, 1.67, 9.15], "Al23": [0.73, 4.82, 7.98], "Al24": [4.48, 9.98, 11.96], "Al25": [3.67, 1.08, 7.48], "Al26": [9.79, 9.84, 0.86], "Al27": [8.98, 8.54, 3.68], "Al28": [6.01, 0.95, 4.86], "O29": [10.24, 7.44, 3.68], "O30": [5.06, 4.54, 6.18], "O31": [5.78, 8.12, 7.89], "O32": [2.93, 9.26, 12.14], "O33": [4.68, 3.32, 11.36], "O34": [6.28, 11.39, 8.22], "O35": [3.66, 9.77, 3.82], "O36": [6.63, 1.58, 10.04], "O37": [5.32, 7.27, 10.34], "O38": [10.09, 2.98, 1.81], "O39": [1.07, 9.0, 7.48], "O40": [0.77, 4.08, 6.37], "O41": [5.44, 10.29, 5.57], "O42": [0.46, 4.22, 11.29], "O43": [1.55, 10.29, 2.42], "O44": [3.02, 5.22, 11.67], "O45": [6.98, 7.52, 0.69], "O46": [7.69, 6.14, 8.09], "O47": [8.68, 1.22, 3.03], "O48": [4.18, 0.28, 0.52], "O49": [7.74, 1.16, 5.55], "O50": [2.31, 2.41, 10.42], "O51": [10.23, 0.45, 0.96], "O52": [0.27, 0.42, 9.72], "O53": [9.72, 9.72, 8.47], "O54": [9.01, 9.88, 4.8], "O55": [10.26, 11.16, 6.45], "O56": [3.3, 7.43, 8.5], "O57": [2.97, 8.24, 5.68], "O58": [4.37, 3.88, 2.26], "O59": [5.69, 5.25, 0.71], "O60": [5.45, 10.11, 10.52], "O61": [1.9, 0.93, 7.68], "O62": [3.3, 1.22, 3.03], "O63": [0.28, 3.15, 8.94], "O64": [5.45, 9.47, 1.87], "O65": [0.24, 5.54, 1.71], "O66": [1.48, 5.52, 4.14], "O67": [8.82, 10.72, 10.93], "O68": [1.76, 3.27, 1.99], "O69": [2.75, 5.69, 6.45], "O70": [9.67, 4.9, 9.25], "O71": [4.7, 1.49, 6.03], "O72": [7.65, 5.92, 10.69], "O73": [6.75, 6.55, 5.87], "O74": [0.23, 9.13, 12.43], "O75": [4.26, 1.16, 9.24], "O76": [7.45, 0.59, 0.84], "O77": [3.0, 3.52, 4.79], "O78": [11.04, 1.0, 3.51], "O79": [6.07, 0.63, 3.05], "O80": [3.57, 3.02, 7.27], "O81": [3.94, 10.32, 7.51], "O82": [6.73, 5.32, 3.59], "O83": [9.31, 7.89, 6.76], "O84": [5.51, 2.81, 4.39], "O85": [8.62, 9.25, 2.06], "O86": [2.08, 10.88, 5.56], "O87": [7.45, 9.45, 6.97], "O88": [6.99, 2.94, 2.04], "O89": [8.87, 1.14, 8.38], "O90": [9.55, 7.43, 9.52], "O91": [2.03, 7.73, 2.71], "O92": [0.68, 6.58, 7.8], "O93": [9.08, 2.73, 10.78], "O94": [2.31, 4.74, 8.9], "O95": [7.19, 3.38, 7.35], "O96": [5.13, 5.57, 8.38], "O97": [4.78, 7.05, 3.93], "Si98": [5.76, 0.45, 9.37], "Si99": [4.46, 3.11, 5.73], "Si100": [4.83, 7.16, 8.81], "Si101": [6.31, 6.68, 4.28], "Si102": [10.15, 1.42, 2.19], "Si103": [8.62, 6.16, 9.44], "Si104": [10.14, 3.61, 10.1], "Si105": [9.62, 10.96, 9.47], "Si106": [6.41, 6.71, 11.4], "Si107": [1.71, 8.96, 1.54], "Si108": [1.9, 4.72, 5.42], "Si109": [0.46, 4.01, 1.42], "Si110": [4.44, 4.26, 0.63], "Si111": [7.24, 1.39, 2.17], "H112": [7.25, 7.9, 3.64]}}, "gap_in_hse06_ev": 5.9, "gap_in_r2scan_ev": 4.75, "levels": [{"charges": "+1/0", "above_valence_edge_in_hse06_ev": 5.18, "below_conduction_edge_in_hse06_ev": 0.73, "above_valence_edge_in_r2scan_ev": 4.31}, {"charges": "0/−1", "above_valence_edge_in_hse06_ev": 4.39, "below_conduction_edge_in_hse06_ev": 1.51, "above_valence_edge_in_r2scan_ev": 3.55}, {"charges": "+1/−1", "above_valence_edge_in_hse06_ev": 4.78, "below_conduction_edge_in_hse06_ev": 1.12, "above_valence_edge_in_r2scan_ev": 3.93}], "vertical_levels": [{"from_charge": "0", "to_charge": "+1", "above_valence_edge_in_hse06_ev": 2.43, "below_conduction_edge_in_hse06_ev": 3.47}, {"from_charge": "0", "to_charge": "−1", "above_valence_edge_in_hse06_ev": 6.51, "below_conduction_edge_in_hse06_ev": -0.61, "notes_on_hse06": ["Here it lies within the conduction band."]}, {"from_charge": "−1", "to_charge": "0", "above_valence_edge_in_hse06_ev": 1.14, "below_conduction_edge_in_hse06_ev": 4.76}], "u_by_charge_in_hse06_ev": {"0": -0.79}, "states_in_hse06": [{"charge": "+1", "unpaired_electrons": 0, "lowest_of_the_charges_tried_at_fermi_levels": "below 4.78 eV", "formation_energy_in_hse06_ev": 2.56, "formation_energy_in_r2scan_ev": 3.54, "correction_included_in_hse06_ev": 0.17, "bonds_of_the_added_H": "Si at 1.49, Al at 1.70 Å", "other_minima": [{"uncorrected_energy_over_this_in_hse06_ev": 0.29, "unpaired_electrons": 0}], "unpaired_electrons_tried_in_either_method": [0], "starts": {"HSE06": 2, "r²SCAN": 11}, "largest_force_ev_per_angstrom": 0.036, "relaxed_positions_of_atoms_that_moved_over_0.15_angstrom": {"Al2": [7.6, 1.52, 7.46], "Al9": [7.55, 7.69, 6.75], "Al12": [6.94, 8.71, 1.56], "Al18": [6.45, 4.63, 7.46], "Al19": [3.48, 4.84, 7.81], "Al23": [0.58, 4.8, 7.97], "Al24": [4.29, 10.03, 11.95], "Al26": [9.71, 9.81, 1.09], "Al27": [8.86, 8.46, 3.98], "O30": [5.42, 4.52, 6.07], "O31": [5.71, 7.9, 7.41], "O32": [2.78, 9.29, 12.21], "O36": [6.52, 1.41, 10.19], "O37": [5.45, 7.39, 10.02], "O45": [7.16, 7.62, 0.28], "O46": [7.66, 6.03, 7.71], "O51": [10.22, 0.42, 1.11], "O56": [3.32, 7.28, 8.38], "O59": [5.66, 5.45, 0.53], "O60": [5.21, 10.04, 10.49], "O67": [8.87, 10.62, 11.08], "O70": [9.67, 4.81, 9.06], "O72": [7.54, 5.81, 10.35], "O73": [7.34, 7.57, 4.89], "O74": [0.12, 9.1, 12.62], "O80": [3.64, 3.18, 7.24], "O85": [8.47, 9.15, 2.28], "O87": [7.48, 9.44, 7.15], "O89": [8.81, 0.98, 8.61], "O90": [9.47, 7.32, 9.31], "O94": [2.12, 4.76, 8.95], "O95": [7.19, 3.15, 7.75], "O96": [5.07, 5.43, 8.41], "Si100": [4.87, 7.09, 8.57], "Si101": [6.32, 6.79, 3.85], "Si103": [8.57, 6.07, 9.14], "Si105": [9.69, 10.84, 9.63], "Si106": [6.46, 6.77, 11.12], "Si107": [1.61, 8.96, 1.66], "H112": [6.87, 7.36, 2.59]}}, {"charge": "0", "unpaired_electrons": 1, "carriers": "on or beside the defect", "formation_energy_in_hse06_ev": 7.74, "formation_energy_in_r2scan_ev": 7.85, "bonds_of_the_added_H": "Si at 1.49 Å", "atoms_with_most_spin": [{"atom": "Al12", "spin": 0.26, "from_the_added_atom_angstrom": 2.4, "bonds": "O at 1.69, O at 1.75, O at 1.79 Å"}, {"atom": "Al27", "spin": 0.23, "from_the_added_atom_angstrom": 2.5, "bonds": "O at 1.66, O at 1.74, O at 1.80 Å"}, {"atom": "H112", "spin": 0.19}], "unpaired_electrons_tried_in_either_method": [1], "starts": {"HSE06": 1, "r²SCAN": 19}, "largest_force_ev_per_angstrom": 0.013, "relaxed_positions_of_atoms_that_moved_over_0.15_angstrom": {"Al12": [7.1, 8.75, 1.86], "Al26": [9.96, 9.96, 0.71], "Al27": [9.05, 8.66, 3.5], "O51": [10.32, 0.56, 0.89], "O73": [6.66, 6.43, 6.0], "O74": [0.34, 9.2, 12.31], "O85": [8.78, 9.37, 1.88], "O97": [4.53, 6.8, 4.08], "Si101": [6.08, 6.6, 4.45], "H112": [6.76, 7.87, 4.06]}}, {"charge": "−1", "unpaired_electrons": 0, "carriers": "on or beside the defect", "lowest_of_the_charges_tried_at_fermi_levels": "above 4.78 eV", "formation_energy_in_hse06_ev": 12.13, "formation_energy_in_r2scan_ev": 11.4, "correction_included_in_hse06_ev": 0.21, "bonds_of_the_added_H": "Si at 1.48 Å", "other_minima": [{"uncorrected_energy_over_this_in_hse06_ev": 0.19, "unpaired_electrons": 0}], "unpaired_electrons_tried_in_either_method": [0, 2], "starts": {"HSE06": 2, "r²SCAN": 23}, "largest_force_ev_per_angstrom": 0.022, "relaxed_positions_of_atoms_that_moved_over_0.15_angstrom": {"Al1": [4.44, 11.14, 2.63], "Al3": [3.69, 1.83, 10.8], "Al9": [7.58, 7.56, 7.2], "Al10": [2.19, 7.49, 6.97], "Al12": [6.38, 8.44, 2.36], "Al16": [3.44, 8.17, 3.75], "Al18": [6.66, 4.94, 7.23], "Al21": [6.02, 4.03, 3.13], "Al22": [1.04, 1.77, 9.05], "Al23": [0.94, 4.79, 7.88], "Al24": [4.58, 9.89, 12.05], "Al26": [9.51, 9.56, 1.02], "Al27": [8.68, 8.34, 3.8], "O33": [4.19, 3.47, 11.18], "O35": [3.57, 9.98, 3.79], "O37": [5.04, 7.37, 10.24], "O38": [10.22, 2.79, 1.72], "O44": [2.95, 5.47, 11.69], "O45": [5.91, 7.85, 0.78], "O46": [7.71, 6.19, 8.41], "O50": [2.11, 2.4, 10.3], "O51": [9.98, 0.13, 1.17], "O53": [9.75, 9.54, 8.56], "O56": [3.28, 7.42, 8.31], "O57": [3.04, 8.24, 5.52], "O59": [5.73, 5.2, 0.4], "O63": [0.09, 3.45, 8.9], "O64": [5.46, 9.86, 1.98], "O65": [0.1, 5.48, 1.8], "O67": [8.79, 10.58, 10.98], "O68": [1.83, 3.41, 1.97], "O70": [8.97, 4.78, 10.18], "O72": [7.64, 6.93, 10.92], "O73": [7.17, 6.26, 6.04], "O74": [0.13, 9.07, 12.54], "O76": [7.43, 0.83, 0.88], "O79": [6.04, 0.84, 3.07], "O82": [6.44, 5.54, 3.69], "O85": [8.21, 8.88, 2.12], "O88": [7.11, 3.13, 2.18], "O89": [8.87, 0.95, 8.36], "O90": [9.93, 7.12, 9.58], "O92": [0.75, 6.51, 7.65], "O93": [9.46, 2.33, 10.76], "O97": [5.03, 7.61, 3.3], "Si101": [6.38, 6.91, 4.56], "Si102": [10.14, 1.27, 2.24], "Si103": [8.6, 6.3, 9.78], "Si104": [10.09, 3.67, 10.26], "Si105": [9.62, 10.82, 9.52], "Si106": [6.1, 7.02, 11.37], "Si110": [4.35, 4.41, 0.55], "Si111": [7.27, 1.56, 2.24], "H112": [5.34, 7.41, 5.5]}}], "notes_on_the_results": {"warnings": ["HSE06 often shares a hole between two O in silica, as at five of our six sites of Al there, where spin resonance finds it on one."]}}